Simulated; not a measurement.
{"title": "HF replacing H on (*O)₃SiH, on α-cristobalite SiO₂(101) with 4.9 single silanols per nm²", "sort": "exchange of an end group", "process": "chemical etching, by neutral molecules or atoms in a vacuum, with no ions, light or solvent", "equation": "(*O)₃SiH + HF(g) → (*O)₃SiF + H₂(g)", "notation": "A star marks an atom that is bound to the rest of the solid, a dot a dangling bond, and (g) one molecule or atom in the gas.", "surface": "α-cristobalite SiO₂(101) with 4.9 single silanols per nm². On the reacting Si atom, H took the place of OH.", "molecules": ["HF, hydrogen fluoride"], "series": [{"series": "A molecule breaks one of a surface atom's bonds (the proton's relay: none; the surface: α-cristobalite SiO₂(101) with 4.9 single silanols per nm²; the site: 1; the bond: to H; the atom's end groups: H; the atom's bonds to the solid: 3)", "what_changes": "the etchant", "here": "HF"}, {"series": "A molecule breaks one of a surface atom's bonds (the etchant: HF; the surface: α-cristobalite SiO₂(101) with 4.9 single silanols per nm²; the site: 1; the bond: to H; the atom's end groups: H; the atom's bonds to the solid: 3)", "what_changes": "the proton's relay", "here": "none"}, {"series": "A molecule breaks one of a surface atom's bonds (the etchant: HF; the proton's relay: none; the surface: α-cristobalite SiO₂(101) with 4.9 single silanols per nm²; the site: 1; the atom's bonds to the solid: 3; the kind of bond: an end group's)", "what_changes": "the atom's end groups", "here": "H, bond to H"}, {"series": "A molecule breaks one of a surface atom's bonds (the etchant: HF; the proton's relay: none; the atom's end groups: H; the atom's bonds to the solid: 3; the kind of bond: an end group's)", "what_changes": "the surface and its site", "here": "α-cristobalite SiO₂(101) with 4.9 single silanols per nm²; site 1; (*O)₃SiH; bond to H"}], "method": {"slab": "The slab was cut from the bulk crystal, with two sheets of tetrahedra. Its lowest layers are held at the bulk's places, and their cut bonds are capped with H. Its top was annealed with the learned potential PET-MAD-S 1.6, and r²SCAN+rVV10 then chose among several forms. For this record DFT relaxed all but the 40 held atoms of the slab's 111 (Si₃₂H₁₆O₆₃), in a periodic cell of 12.86 by 12.86 Å at 99° (1.63 nm²) that is 22.5 Å high. The cell's sides and the held atoms' places were set beforehand, with our DFT code, another plane-wave PAW code.", "dft": "Plane-wave PAW DFT in VASP 6.6.1, with a cutoff of 500 eV, the Γ point alone, Gaussian smearing of 0.01 eV and a dipole correction. Each gas is one molecule in a box, at the same cutoff. The PAW datasets are VASP's F_GW_new, H_GW, O_GW_new and Si, whose projectors are applied in real space on slabs. Structures were converged on r²SCAN+rVV10's own forces, to 0.03 eV/Å unless a doubt says otherwise, by our optimiser, in which a learned potential only chooses the next point. Each energy is then a single point from a fresh start, with its total moment held at a whole number. Where a closed shell on a slab had orbitals that polarise easily, or a narrow gap, a start with opposed moments was tried too, and a triplet if that won, if the gap was narrow or, in r²SCAN+rVV10, if one atom had filled and empty levels close together. A molecule with a small gap was tried at other total moments. Other methods began from r²SCAN+rVV10's moments, and on a slab kept an open shell's total. The lowest state is given, and that search can miss a lower one. The values in HSE06-D3(BJ), rev-vdW-DF2 and RPBE are such single points on r²SCAN+rVV10's structures, and not those methods' own minima or saddles. RPBE has no dispersion term, so can put a state that dispersion binds, as it does a large adsorbed molecule, far too high. Short launches in RPBE start each run, seed its spins, and print the charges of r²SCAN+rVV10's orbitals, which they then hold still. Their energies and forces, of which VASP can warn, aren't used. HSE06's exact exchange is on VASP's coarser grid (PRECFOCK = Fast), which by an estimate puts about 1% of such cases off by 0.02 to 0.05 eV, or over 10% of a small value.", "search": "Paths were searched with the potential PET-MAD (PET-MAD-S 1.6, learned from r²SCAN without spin), with D3(BJ) added. From 1 choice of reacting atoms it relaxed 211 poses with the bonds half made, tried to climb from 27 of them to saddles, and drove the bonds from 16 other starts, and found 43 paths, repeats included. 7 of the lowest paths were then tried in DFT. The record gives one that runs downhill from the gas if there is one, and otherwise the lowest, preferring those without side reactions. Each saddle has a negative curvature in DFT, and was followed down on both sides. A lower path, or another reaction altogether, may exist. Any barrier between the gas and the path's start wasn't searched for in DFT. Beside those counts, a second search from 40 new starts, with another learned potential, offered DFT two further paths. The path that is given came from it. The lowest product was also sought by a second search, from new starts.", "clusters": "A value “on a cluster” is the slab's in HSE06-D3(BJ), plus the named method's less HSE06-D3(BJ)'s on H5FO3Si, which is cut from each structure around the reacting atoms, with H on its 3 cut bonds. A gas is its own cluster. Those runs are PySCF's, all-electron and scalar-relativistic (X2C), with density fitting and no counterpoise correction. The functionals are in x2c-TZVPPall with added diffuse functions, and the VV10 and rVV10 terms are evaluated on densities that were converged without them. CCSD(T) is on restricted Hartree–Fock orbitals in x2c-TZVPPall, with a frozen core, and without the empty natural orbitals that MP2 and HSE06 hardly fill. MP2 adds those orbitals and the step to x2c-QZVPPall with diffuse functions, without extrapolating. Whatever the cluster leaves out, such as most of a molecule's binding by dispersion, stays the hybrid's. As a test of the cut, the change from r²SCAN+rVV10 to HSE06-D3(BJ) in the barrier differs by 0.02 eV between cluster and slab, or 1% of that value. In six steps of deposition, ωB97M-V's values on a cluster lay a mean 0.07 eV (6%) from its values on the whole slab in our DFT code, mostly binding more, and 0.19 eV (25%) for one adsorption.", "zero_point_terms": "They are harmonic, from the vibrations of 7 atoms at and around the reacting bonds, with all the others held. DFT's are from central differences of 0.03 Å, which soften the turning of an X–H, so that a free H₂'s or HF's reads up to about 200i cm⁻¹. "}, "known_errors": ["Where 17 saddles from the same search were set against experiments, mostly for small molecules on silicon and metals, r²SCAN+rVV10's energy from the gas was off by 0.38 eV on average (70% of their mean size), and too low in 16. Against seven measured activation energies of eliminations from silanes, halodisilanes and germanes in the gas, r²SCAN+rVV10 with zero-point terms was off by 0.18 eV on average (8%), and missed our mark on the changes between like reactions (0.28 eV off, or about 100% of their mean size). On those molecules ωB97M-V (7%) and CCSD(T) (5%) met our marks. The highest step of one atom's removal didn't predict the measured activation energies of eight whole etches of Si and SiO₂, and missed our mark. Three of those, all by halogens or their atoms, had a stage for which no path to a stable product was found, and the other five were off by 0.8 eV on average (about 80%). These checks, and any counts of repeated searches, are from calculations in our DFT code, another code. The quickest 26 of 28 steps that were searched afresh in both codes had the same sort of outcome, though in one a search found only a part of the path. Their r²SCAN+rVV10 barriers and other energies differed by a mean 0.018 eV (under 2%), and by at most 0.05 eV but for two reaction energies (0.13 and 0.28 eV), whose searches probably found different products. The other 2 weren't compared.", "In a random 44 steps with a whole barrier, a harder search from another seed moved that by a mean 0.04 eV (3%), and lowered no highest saddle by over 0.05 eV, but in two it found only a barrier 0.3 or 0.5 eV (5 or 48%) higher. Of eight with a partial or stray path, it lowered one by 1.05 eV (75% of those barriers' mean). Of 11 with no barrier, it gave a saddle in one. ", "Energies are electronic ones, extrapolated to no smearing, with no zero-point, thermal or entropy terms and no spin–orbit coupling. They hold for this slab and coverage, and the slab's size wasn't varied for this case."], "reacting_bonds": {"mechanism_searched": "The reacting Si atom gains F, and the H atom from which it parts gains H.", "site_and_mechanism": "directly", "bonds_to_form": ["Si81–F112", "H111–H113"], "bonds_to_break": ["F112–H113", "Si81–H111"]}, "outcome": "One saddle was found on the path.", "values": [{"quantity": "barrier", "definition": "The energy of the saddle less that of the adsorbed complex. The path itself starts 0.39 eV above the latter, and no barrier between those two was calculated.", "eV": {"r²SCAN+rVV10": 1.72, "CCSD(T) on a cluster": 2.05, "HSE06-D3(BJ)": 1.87, "rev-vdW-DF2": 1.73, "RPBE": 1.84, "ωB97M-V on a cluster": 1.91}, "agreement": "The slab's 3 methods with dispersion span 0.15 eV, or 9% of r²SCAN+rVV10's value.", "zero_point_term_to_add_eV": {"r²SCAN+rVV10": -0.09}}, {"quantity": "saddle's energy from the gas", "definition": "The energy of the saddle less that of the reactants apart. It's negative where the saddle lies below the gas's level.", "eV": {"r²SCAN+rVV10": 1.03, "CCSD(T) on a cluster": 1.42, "HSE06-D3(BJ)": 1.23, "rev-vdW-DF2": 1.08, "RPBE": 1.45, "ωB97M-V on a cluster": 1.27}, "agreement": "The slab's 3 methods with dispersion agree on the sign, and span 0.20 eV, or 19% of r²SCAN+rVV10's value. RPBE, without dispersion, has the same sign as r²SCAN+rVV10.", "zero_point_term_to_add_eV": {"r²SCAN+rVV10": -0.01}}, {"quantity": "reverse barrier", "definition": "The energy of the saddle less that of the path's end.", "eV": {"r²SCAN+rVV10": 2.56, "CCSD(T) on a cluster": 2.91, "HSE06-D3(BJ)": 2.61, "rev-vdW-DF2": 2.47, "RPBE": 2.66, "ωB97M-V on a cluster": 2.73}, "agreement": "The slab's 3 methods with dispersion span 0.14 eV, or 5% of r²SCAN+rVV10's value.", "zero_point_term_to_add_eV": {"r²SCAN+rVV10": 0.09}}, {"quantity": "adsorption energy", "definition": "The energy of the adsorbed complex less that of the reactants apart. It's negative where the gas binds, before it reacts. Only places near the reacting sites were searched.", "eV": {"r²SCAN+rVV10": -0.69, "CCSD(T) on a cluster": -0.63, "HSE06-D3(BJ)": -0.64, "rev-vdW-DF2": -0.64, "RPBE": -0.39, "ωB97M-V on a cluster": -0.64}, "agreement": "The slab's 3 methods with dispersion agree on the sign, and span 0.05 eV, or 7% of r²SCAN+rVV10's value. RPBE, without dispersion, has the same sign as r²SCAN+rVV10.", "zero_point_term_to_add_eV": {"r²SCAN+rVV10": 0.08}}, {"quantity": "reaction energy", "definition": "The energy of the products apart less that of the reactants apart. It's negative where the step releases energy. The surface after was relaxed from this path's end, and may not be in its lowest form.", "eV": {"r²SCAN+rVV10": -1.46, "CCSD(T) on a cluster": -1.41, "HSE06-D3(BJ)": -1.3, "rev-vdW-DF2": -1.31, "RPBE": -1.23, "ωB97M-V on a cluster": -1.38}, "agreement": "The slab's 3 methods with dispersion agree on the sign, and span 0.16 eV, or 11% of r²SCAN+rVV10's value. RPBE, without dispersion, has the same sign as r²SCAN+rVV10.", "zero_point_term_to_add_eV": {"r²SCAN+rVV10": -0.14}}, {"quantity": "reaction energy before anything leaves", "definition": "The energy of the path's end less that of the reactants apart.", "eV": {"r²SCAN+rVV10": -1.53, "CCSD(T) on a cluster": -1.48, "HSE06-D3(BJ)": -1.38, "rev-vdW-DF2": -1.38, "RPBE": -1.2, "ωB97M-V on a cluster": -1.46}, "agreement": "The slab's 3 methods with dispersion agree on the sign, and span 0.15 eV, or 10% of r²SCAN+rVV10's value. RPBE, without dispersion, has the same sign as r²SCAN+rVV10.", "zero_point_term_to_add_eV": {"r²SCAN+rVV10": -0.1}}, {"quantity": "desorption energy of what leaves", "definition": "The energy of the products apart less that of the path's end. It includes the surface's relaxation afterwards, and no barrier to it was searched for.", "eV": {"r²SCAN+rVV10": 0.07, "CCSD(T) on a cluster": 0.07, "HSE06-D3(BJ)": 0.08, "rev-vdW-DF2": 0.07, "RPBE": -0.03, "ωB97M-V on a cluster": 0.08}, "agreement": "The slab's 3 methods with dispersion agree on the sign, and span 0.01 eV.", "zero_point_term_to_add_eV": {"r²SCAN+rVV10": -0.03}}], "rate_constants": {"about": "log₁₀ of rates in s⁻¹ over one saddle at one site, by harmonic transition-state theory. Each takes its method's energies, and r²SCAN+rVV10's quantum vibrations of the atoms that the zero-point terms cover, with those under 50 cm⁻¹ raised to that. The spread is that of the methods with dispersion. It isn't the whole error, since tunnelling, other paths, anharmonic motion and the other atoms' entropy are left out. None is given where a barrier is too low for the theory, or from a molecule that the method binds by under 3kT. They haven't been checked against measurements, and aren't rates of growth or etching.", "tables": [{"of": "From the gas over the saddle. It's for a free site and an ideal gas at 1 Torr, and holds while adsorbed molecules mostly desorb again. None is given where they would mostly fill the site.", "rates": [{"celsius": 250, "log10_per_second": {"r²SCAN+rVV10": -6.9, "CCSD(T) on a cluster": -10.7, "HSE06-D3(BJ)": -8.8, "rev-vdW-DF2": -7.4, "RPBE": -10.9, "ωB97M-V on a cluster": -9.2}, "spread_in_decades": 3.8}, {"celsius": 600, "log10_per_second": {"r²SCAN+rVV10": -2.9, "CCSD(T) on a cluster": -5.2, "HSE06-D3(BJ)": -4.1, "rev-vdW-DF2": -3.2, "RPBE": -5.4, "ωB97M-V on a cluster": -4.3}, "spread_in_decades": 2.3}]}, {"of": "From the adsorbed complex over the saddle. The molecule can desorb instead, so this doesn't rank gases by how readily they react.", "rates": [{"celsius": 25, "log10_per_second": {"r²SCAN+rVV10": -15.2, "CCSD(T) on a cluster": -20.9, "HSE06-D3(BJ)": -17.9, "rev-vdW-DF2": -15.4, "RPBE": -17.2, "ωB97M-V on a cluster": -18.5}, "spread_in_decades": 5.7}, {"celsius": 250, "log10_per_second": {"r²SCAN+rVV10": -3.3, "CCSD(T) on a cluster": -6.5, "HSE06-D3(BJ)": -4.8, "rev-vdW-DF2": -3.4, "RPBE": -4.4, "ωB97M-V on a cluster": -5.2}, "spread_in_decades": 3.2}, {"celsius": 600, "log10_per_second": {"r²SCAN+rVV10": 3.1, "CCSD(T) on a cluster": 1.1, "HSE06-D3(BJ)": 2.2, "rev-vdW-DF2": 3.0, "RPBE": 2.4, "ωB97M-V on a cluster": 1.9}, "spread_in_decades": 2.0}]}]}, "notes": ["A separate search over sites and conformers found no product of this equation alone that lies more than 0.05 eV below this path's."], "states": {"about": "All of these are r²SCAN+rVV10's, unless a key names another method. An atom's number is its place in the cell, and a bonded neighbour is any atom within about 1.3 times the sum of the covalent radii, which at a saddle can be a mere contact. Energies count from the surface before the step, with any arriving gas far away. An imaginary wavenumber is from DFT's curvature along a direction that the optimiser's model gave, so its size is roughly a lower limit. Stiff vibrations are the harmonic ones above 1300 cm⁻¹, of the atoms around the reacting bonds alone. A slab's gap and edges are those of the whole thin slab at its k-points, surface states and underside included, so they aren't the material's own. Where a molecule has no bound empty level, its LUMO is a state of its box. The dipole is the whole cell's, and is positive where its positive end is on top. Bader's charges are from VASP's smooth valence density, in basins that critic2 found, and in tests lay up to 0.23 e from those of our DFT code (about 6% of Si's, and 10% of H's). ", "in_order": [{"state": "the surface before the step", "is": "a minimum", "lengths_Å": {"Si81–H111": 1.46}, "stiff_vibrations_per_cm": [2312], "bonded_neighbours_Å": {"Si81": "H111 1.46, O85 1.62, O78 1.63, O57 1.63", "H111": "Si81 1.46"}, "bader_charges_e": {"Si81": 3.11, "H111": -0.65}, "gap_eV": {"r²SCAN+rVV10": 6.71, "HSE06-D3(BJ)": 7.72}, "band_edges_from_the_vacuum_eV": {"r²SCAN+rVV10": {"highest_filled": -8.08, "lowest_empty": -1.38}, "HSE06-D3(BJ)": {"highest_filled": -9.0, "lowest_empty": -1.27}}, "dipole_e_Å": 0.06}, {"state": "the arriving gas", "is": "a molecule of HF", "lengths_Å": {"F112–H113": 0.92}, "stiff_vibrations_per_cm": [4055], "bonded_neighbours_Å": {"F112": "H113 0.92", "H113": "F112 0.92"}, "bader_charges_e": {"F112": -0.77, "H113": 0.77}, "homo_lumo_gap_eV": {"r²SCAN+rVV10": 9.72, "HSE06-D3(BJ)": 10.73}}, {"state": "the adsorbed complex", "is": "a minimum off the path, the lowest that was found with the gas whole, which may lie at another site", "energy_eV": -0.69, "lengths_Å": {"F112–H113": 0.96, "H113–O97": 1.63, "F112–H102": 1.84}, "stiff_vibrations_per_cm": [2318, 3307], "bonded_neighbours_Å": {"O97": "H101 0.97, Si73 1.65", "H102": "O98 0.97", "F112": "H113 0.96", "H113": "F112 0.96"}, "bader_charges_e": {"O97": -1.51, "H102": 0.69, "F112": -0.82, "H113": 0.79, "sum over the atoms from the gas": -0.04}, "gap_eV": {"r²SCAN+rVV10": 6.75, "HSE06-D3(BJ)": 7.84}, "dipole_e_Å": -0.18}, {"state": "the path's start", "is": "a minimum", "energy_eV": -0.3, "lengths_Å": {"Si81–F112": 3.64, "H111–H113": 1.52, "F112–H113": 0.94, "Si81–H111": 1.48}}, {"state": "the saddle", "is": "a saddle", "energy_eV": 1.03, "lengths_Å": {"Si81–F112": 2.17, "H111–H113": 0.88, "F112–H113": 1.32, "Si81–H111": 1.7}, "angles_deg": {"H113–F112–Si81": 56, "H111–Si81–F112": 66, "F112–H113–H111": 157, "Si81–H111–H113": 81}, "imaginary_wavenumber_per_cm": 718, "stiff_vibrations_per_cm": [1658, 2683], "bonded_neighbours_Å": {"Si81": "O57 1.59, O78 1.60, O85 1.61, H111 1.70, H113 1.79, F112 2.17", "H111": "H113 0.88, Si81 1.70", "F112": "Si81 2.17", "H113": "H111 0.88, Si81 1.79"}, "bader_charges_e": {"Si81": 3.2, "H111": -0.4, "F112": -0.78, "H113": 0.38}, "gap_eV": {"r²SCAN+rVV10": 6.66, "HSE06-D3(BJ)": 7.81}, "dipole_e_Å": -0.13}, {"state": "the path's end", "is": "a minimum", "energy_eV": -1.53, "lengths_Å": {"Si81–F112": 1.58, "H111–H113": 0.75, "F112–H113": 3.07, "Si81–H111": 3.41}, "stiff_vibrations_per_cm": [4344], "bonded_neighbours_Å": {"Si81": "F112 1.58, O85 1.60, O78 1.61, O57 1.61", "H111": "H113 0.75", "F112": "Si81 1.58", "H113": "H111 0.75"}, "bader_charges_e": {"Si81": 3.26, "H111": 0.0, "F112": -0.85, "H113": 0.01}, "gap_eV": {"r²SCAN+rVV10": 6.59, "HSE06-D3(BJ)": 7.65}, "dipole_e_Å": -0.06}, {"state": "the surface after the step", "is": "a minimum", "lengths_Å": {"Si81–F112": 1.58}, "bonded_neighbours_Å": {"Si81": "F112 1.58, O85 1.60, O57 1.61, O78 1.61", "F112": "Si81 1.58"}, "bader_charges_e": {"Si81": 3.26, "F112": -0.84}, "gap_eV": {"r²SCAN+rVV10": 6.56, "HSE06-D3(BJ)": 7.62}, "band_edges_from_the_vacuum_eV": {"r²SCAN+rVV10": {"highest_filled": -8.11, "lowest_empty": -1.55}, "HSE06-D3(BJ)": {"highest_filled": -9.04, "lowest_empty": -1.42}}, "dipole_e_Å": -0.07}, {"state": "the leaving gas", "is": "a molecule of H₂", "lengths_Å": {"H111–H113": 0.74}, "stiff_vibrations_per_cm": [4382], "bonded_neighbours_Å": {"H111": "H113 0.74", "H113": "H111 0.74"}, "bader_charges_e": {"H111": -0.03, "H113": 0.03}, "homo_lumo_gap_eV": {"r²SCAN+rVV10": 10.87, "HSE06-D3(BJ)": 11.46}}]}, "structures": {"about": "Positions in Å of the reacting groups and the atoms that hold them, with the vacuum along +z. The minima and saddles are r²SCAN+rVV10's. The slab is periodic in its plane, so two bonded atoms may be printed a cell apart.", "the path's start": "O57 5.28 11.11 11.71; O78 3.75 13.11 12.41; Si81 5.12 12.32 12.76; O85 6.38 13.31 12.82; H111 4.97 11.79 14.14; F112 3.66 9.94 15.09; H113 4.11 10.69 14.74", "the saddle": "O57 5.36 11.11 11.71; O78 3.71 13.05 12.45; Si81 5.08 12.28 12.75; O85 6.33 13.30 12.79; H111 5.36 12.38 14.43; F112 4.04 10.76 13.89; H113 4.82 11.68 14.42", "the path's end": "O57 5.29 11.11 11.67; O78 3.76 13.10 12.41; Si81 5.12 12.30 12.75; O85 6.38 13.28 12.83; H111 4.28 14.97 14.70; F112 4.94 11.63 14.17; H113 4.48 14.48 15.23"}, "run_times": ["search for the step's paths with the learned potential PET-MAD and D3(BJ) (113 atoms): 4,552 s on 16 vCPUs (AMD EPYC).", "starts for a second search with the learned potential PET-MAD and D3(BJ) (113 atoms): 458 s on 8 vCPUs (AMD EPYC).", "searches for saddles and their ends with a learned potential, and not DFT (113 atoms): 56 s on one shared H100.", "single points on a second search's paths with the learned potential PET-MAD and D3(BJ) (113 atoms): 160 s on 4 vCPUs (AMD EPYC).", "search for the lowest product with the learned potential PET-MAD and D3(BJ) (113 atoms): 252 s on 16 vCPUs (Intel Xeon).", "first guesses at the step's saddles with the learned potential PET-MAD and D3(BJ) (113 atoms): 192 s on 16 vCPUs (Intel Xeon).", "relaxations with a learned potential, and not DFT (111 atoms): 20 s on one shared H100.", "checks of the proposed structures with the learned potential PET-MAD and D3(BJ) (113 atoms): 42 s on 8 vCPUs (AMD EPYC).", "single points of a molecule or a capped cluster in HSE06-D3(BJ), ωB97M-V, r²SCAN+rVV10, in a triple-zeta basis, in PySCF, 7 runs (2 to 10 atoms): 4 to 44 s each on 8 vCPUs (AMD EPYC, Intel Xeon).", "CCSD(T) of a molecule or a capped cluster in a triple-zeta basis, with MP2 in a quadruple-zeta one, in PySCF, 7 runs (2 to 10 atoms): 4 to 53 s each on 8 vCPUs (AMD EPYC, Intel Xeon)."]}